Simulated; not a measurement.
{"formula": "C14H16N2NiO6", "space_group": "P2_1/c", "property": "Bader charges", "method": {"name": "r²SCAN+rVV10, with Bader's analysis of the density", "program": "our DFT code", "known_error": "In our tests on over 100 crystals, our DFT code's and VASP's mean charges of an element differed by 0.01 e in the median, and by about 0.3 e at most, in perchlorates, where our DFT code's match a calculation with all the electrons."}, "notes": ["Sites are numbered by element in the order of the structure's list, and are given only where an element's atoms differ by 0.05 e or more.", "A Bader charge is not an oxidation state: in a salt it's usually smaller, and in an alloy it also counts how the atoms share the space.", "Our own script averages the atoms' charges, and gives any maximum of the density on a bond between two like atoms of a non-metal or metalloid to those atoms.", "The remaining notes are on the crystal's structure and ground state.", "Without a U, the gap in r²SCAN+rVV10 of a compound with moments on an open d shell can be several times too narrow.", "r²SCAN+rVV10 can choose the wrong magnetic order, or give one to a crystal that really has none."], "caution": "The crystal's structure or ground state is in some doubt; see the notes after the results.", "values": {"mean_charges_e": {"N": -1.33, "H": 0.22, "Ni": 1.34, "C": 0.38, "O": -1.27}, "charges_of_unlike_sites_e": {"H1": 0.64, "H2": 0.63, "H3": 0.1, "H4": 0.08, "H5": 0.1, "H6": 0.04, "H7": 0.09, "H8": 0.08, "C1": 1.73, "C2": -0.02, "C3": -0.04, "C4": 0.52, "C5": 0.54, "C6": -0.02, "C7": -0.03}, "mean_basin_volumes_Å3": {"N": 12.3, "H": 4.8, "Ni": 8.8, "C": 8.8, "O": 16.0}}, "structure": {"cell": {"a": 8.159, "b": 6.999, "c": 12.786, "beta": 115.64}, "sites": [["N", "4e", 0.2784, -0.0028, 0.0755], ["H", "4e", 0.0441, 0.1133, 0.2111], ["H", "4e", 0.0536, 0.7072, 0.8656], ["H", "4e", 0.1986, 0.04, 0.792], ["H", "4e", 0.2281, 0.1179, 0.6028], ["H", "4e", 0.2734, 0.7115, 0.1079], ["H", "4e", 0.3854, 0.0518, 0.5473], ["H", "4e", 0.3536, 0.7291, 0.8645], ["H", "4e", 0.3889, 0.1707, 0.3076], ["Ni", "2a", 0, 0, 0], ["C", "4e", 0.1285, 0.1561, 0.422], ["C", "4e", 0.2859, 0.1589, 0.5429], ["C", "4e", 0.3456, 0.0307, 0.8299], ["C", "4e", 0.3623, 0.6701, 0.6143], ["C", "4e", 0.3792, 0.1527, 0.0825], ["C", "4e", 0.4317, 0.6427, 0.3702], ["C", "4e", 0.451, 0.1911, 0.8381], ["O", "4e", 0.0041, 0.2213, 0.8967], ["O", "4e", 0.0155, 0.1775, 0.1365], ["O", "4e", 0.1293, 0.0274, 0.3531]], "relaxed_in": "r²SCAN+rVV10", "starting_structure": "a measured one from the Crystallography Open Database"}, "ground_state": {"method": "r²SCAN+rVV10", "program": "our DFT code", "energy_above_hull_meV_per_atom": 137, "magnetic_order": "ferromagnetic", "kind_of_order_is_decided_in_this_method": false}, "notes_on_the_results": {"notes": ["The remaining notes are on the crystal's structure and ground state.", "Its volume ends 6% smaller than in the measured structure from which it began. The calculation leaves out thermal and zero-point expansion.", "The magnetic order is undecided, since the lowest states are too close to rank with confidence."]}, "run_times": {"this_property": ["Our DFT code, r²SCAN+rVV10 single point with Bader charges (78 atoms, 60 k-points, spin-polarised): 68 s on 16 vCPUs (AMD EPYC)."]}}